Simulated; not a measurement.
{"formula": "Li2AgNpS4", "space_group": "P2/m", "property": "relaxed structure and formation energy", "method": {"name": "r²SCAN", "program": "dft", "known_error": "On compounds of Pa to Cm in our tests, with or without rVV10, it missed over 50 measured formation enthalpies by 0.07 to 0.08 eV per atom and 147 volumes by 2.2% on average."}, "notes": ["A learned potential took the relaxation's first steps, and DFT finished it. No distortion of lower symmetry was looked for, except any that an order of spins or orbitals brings, so the crystal may be unstable against one.", "The values with spin–orbit coupling rest on a further run, with no atom moved and the spins started along c. All the others leave it out. With Pa to Cm we haven't tested the coupling's effect on the formation energy against measurement, and it can differ much between functionals and between programs.", "The hull is built from a list of measured and predicted phases of these elements, in the same method. Most of those were relaxed by a learned potential and then loosely by DFT, which in a few left the potential's cell as it was.", "In our tests the cohesive energies of 22 transition metals missed by 0.4 eV per atom on average, and a compound carries its elements' errors in proportion.", "In our tests the cohesive energies of Th to Cm missed by up to 1 eV per atom.", "The states at the Fermi level are averaged over about 0.1 eV.", "A label such as Li1 counts that element's sites, in the structure's order.", "The formation energy is relative to bcc Li, fcc Ag, α-Np and orthorhombic S₈.", "Our list of phases has no other structure of this formula, so none was compared.", "A partly filled 5f shell has several states in r²SCAN, and a calculation can end in one that is up to 0.1 eV per atom above the lowest, with another gap and another ranking of the magnetic orders.", "The moments on neptunium are the spins alone, without the orbital moment, which opposes the spin and is usually as large or larger. The real moments on neptunium, and their order, may be quite different, or they may vanish.", "Neptunium has no stable isotope, so this crystal is radioactive.", "r²SCAN can give a metal moments that are too large, or that the real one lacks, and can choose the wrong order."], "caution": "Some of these results are doubtful; see the notes after them.", "structure": {"cell": {"a": 6.272, "b": 3.935, "c": 6.514, "beta": 107.56}, "sites": [["Li", "1a", 0, 0, 0], ["Li", "1e", 0.5, 0.5, 0], ["Ag", "1f", 0, 0.5, 0.5], ["Np", "1g", 0.5, 0, 0.5], ["S", "2m", 0.2657, 0, 0.7605], ["S", "2n", 0.2523, 0.5, 0.253]], "relaxed_in": "r²SCAN", "before_relaxation": {"source": "a calculated one from the Alexandria database", "space_group": "P2/m", "cell": {"a": 6.286, "b": 3.915, "c": 6.531, "beta": 107.72}, "sites": [["Li", "1a", 0, 0, 0], ["Li", "1e", 0.5, 0.5, 0], ["Ag", "1f", 0, 0.5, 0.5], ["Np", "1g", 0.5, 0, 0.5], ["S", "2m", 0.2665, 0, 0.7576], ["S", "2n", 0.2587, 0.5, 0.2534]]}}, "values": {"formation_energy_eV_per_atom": -1.252, "energy_above_hull_meV_per_atom": 64, "cohesive_energy_eV_per_atom": 4.03, "band_gap_eV": 0.0, "states_at_fermi_level_per_eV_per_atom": 0.23, "unenhanced_sommerfeld_coefficient_mJ_per_K2_per_mol_of_atoms": 0.55, "density_g_per_cm3": 5.28, "volume_Å3_per_atom": 19.16, "magnetic_order": "ferromagnetic", "kind_of_order_is_decided_in_this_method": false, "net_moment_μB_per_formula_unit": 2.03, "formation_energy_with_spin_orbit_eV_per_atom": -1.254, "band_gap_with_spin_orbit_eV": 0.0, "states_at_fermi_level_with_spin_orbit_per_eV_per_atom": 0.23, "dimensions_of_bonding": 3, "is_polar": false, "nearest_neighbours_Å": {"Np–S": 2.56, "Ag–S": 2.57, "Li–S": 2.58}, "neighbours": {"Li1": "6 S (2 at 2.60 and 4 at 2.74 Å) [LiS₆ octahedron]", "Li2": "6 S (2 at 2.58 and 4 at 2.66 Å) [LiS₆ octahedron, angles 85 to 95°]", "Ag": "6 S (2 at 2.57 and 4 at 2.80 Å) [AgS₆ octahedron]", "Np": "6 S (2 at 2.56 and 4 at 2.71 Å) [NpS₆ octahedron, angles 87 to 93°]", "S1": "1 Np at 2.56 Å, 3 Li (1 at 2.60 and 2 at 2.66 Å) and 2 Ag at 2.80 Å", "S2": "1 Ag at 2.57 Å, 3 Li (1 at 2.58 and 2 at 2.74 Å) and 2 Np at 2.71 Å"}, "shortest_distances_of_other_pairs_Å": {"Li–Li": 3.7, "Ag–Np": 3.7, "Li–Ag": 3.78, "Li–Np": 3.78, "Ag–Ag": 3.94, "Np–Np": 3.94}, "lowest_mixture_of_other_formulas": [{"formula": "LiAgS", "space_group": "Fddd", "share_of_atoms": 0.375, "formation_energy_eV_per_atom": -0.824, "structure_is_by_analogy": true}, {"formula": "Li2NpS3", "space_group": "Cmmm", "share_of_atoms": 0.375, "formation_energy_eV_per_atom": -1.715, "structure_is_from": "our own calculations"}, {"formula": "NpS3", "space_group": "P2_1/m", "share_of_atoms": 0.25, "formation_energy_eV_per_atom": -1.451, "structure_is_by_analogy": true}], "energy_above_that_mixture_meV_per_atom": 64}, "notes_on_the_results": {"notes": ["Through its 6 S, Li1 shares edges with 6 Li, 4 Ag and 2 Np, and corners with 6 Np. Through its 6 S, Li2 shares edges with 6 Li, 2 Ag and 4 Np, and corners with 6 Ag. Through its 6 S, Ag shares edges with 6 Li, 2 Ag and 4 Np, and corners with 6 Li. Through its 6 S, Np shares edges with 6 Li, 4 Ag and 2 Np, and corners with 6 Li.", "The magnetic order is undecided, since the lowest states are too close to rank with confidence.", "It has no gap, as the valence and conduction bands overlap, by at least 0.50 eV. r²SCAN puts the filled 5f levels of neptunium too high and the empty ones too low, which can close a gap, and then makes its magnetic order unreliable.", "With spin–orbit coupling it has no gap, as the valence and conduction bands, of both spins together, overlap by at least 0.46 eV. Without it there is none, as they overlap by at least 0.50 eV. The two overlaps come from different k-points, so a change in them needn't all be the coupling's."]}, "run_times": {"relaxation_and_ground_state": ["The learned potential PET-OMat, first guess at the structure, which DFT may not use (8 atoms): 15 s on 4 vCPUs (AMD EPYC).", "r²SCAN single point, 2 runs (8 atoms): 37 s (54 k-points, spin-polarised) and 42 s (288 k-points, light settings) on 4 vCPUs (Intel Xeon).", "r²SCAN single point, 14 runs (spin-polarised): from 23 s (16 atoms, 144 k-points, light settings) to 3.2 min (32 atoms, 160 k-points) on 16 vCPUs, summing to 18 min.", "r²SCAN relaxation (8 atoms, 250 k-points, spin-polarised, 8 steps): 2.5 min on 16 vCPUs (Intel Xeon).", "r²SCAN single point with band energies, 4 runs (8 atoms, 640 k-points, spin-polarised): from 76 s (bands at 44 k-points) to 95 s (bands at 20 k-points) on 16 vCPUs (Intel Xeon), summing to 5.9 min.", "r²SCAN single point with density of states (8 atoms, 120 k-points, 960-point k-mesh for the density of states, spin-polarised): 35 s on 16 vCPUs (Intel Xeon).", "r²SCAN+SOC single point with density of states (8 atoms, 120 k-points, 960-point k-mesh for the density of states): 2.8 min on 16 vCPUs (Intel Xeon).", "r²SCAN+SOC single point with band energies (8 atoms, 120 k-points, bands at 21 k-points): 2.2 min on 16 vCPUs (Intel Xeon).", "Together these used 8.6 vCPU-hours."]}}